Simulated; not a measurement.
{"reaction": "SnH(NMe2)3 → SnH(NMe2)2 + NMe2", "what": "Loss of NMe2 from tris(dimethylamido)hydridotin as a radical, in the gas", "ligands": {"NMe2": "dimethylamido"}, "about": "Each species is calculated as one uncharged molecule in vacuum, in its lowest form found, whatever its form in a real solid, liquid or vapour. Molecules are chosen to fill series, and some have never been made.", "series": ["Loss of NMe2 from MH(NMe2)3 as a radical, in the gas", "Loss of X from SnHX3 as a radical, in the gas", "Loss of NMe2 from Sn(NMe2)3Z as a radical, in the gas", "Loss of NMe2 from Sn(NMe2)ₙH₄₋ₙ as a radical, in the gas"], "method": {"program": "The DFT code, in Gaussian basis sets, with all electrons and scalar relativity (X2C).", "structures": "Shapes, conformers and spins were searched with the learned potential OrbMol-v2. The lowest few of each spin were then relaxed in PBE0-D3(BJ), which also gave the harmonic vibrations. That used x2c-TZVPPall on C and H, and the energies' basis on other atoms.", "energies": "Single points on those structures, each with a search for lower electronic states, in x2c-TZVPPall (quadruple zeta from K on) with added diffuse functions, and with no counterpoise correction. Open shells are unrestricted, and so is a singlet where that lowers it. Each species has the spin that is lowest in ωB97M-V, which is the main method. ωB97M(2) is a double hybrid.", "CCSD(T)": "On restricted Hartree–Fock orbitals, in x2c-TZVPPall, plus MP2's change on going to x2c-QZVPPall with added diffuse functions. Hf to Hg instead have cc-pwCVTZ-PP and cc-pwCVQZ-PP, with core potentials. The valence is correlated, with any shells just under it, and the rest is frozen. It isn't extrapolated to a complete basis.", "thermal_terms": "An ideal gas at 1 bar, of rigid rotors with PBE0-D3(BJ)'s unscaled harmonic vibrations. The entropy of modes under about 100 cm⁻¹ is damped by Grimme's formula. Only one conformer counts, so entropies and free energies of floppy molecules are rough. All the methods share these terms, and the spin–orbit shift.", "charges_and_bond_orders": "Intrinsic charges and spin populations come from the DFT code's own form of intrinsic atomic orbitals, and bond orders are Wiberg–Mayer indices in similar orbitals.", "spin_orbit_coupling": "Its shift is that of self-consistent two-component PBE0, in a triple-zeta basis with spin–orbit core potentials on heavy atoms. A light degenerate radical has its first-order lowering instead, and a free F, Cl or Br atom has its hydride's shift plus that lowering (an atom's from the DFT code's built-in PBE atom)."}, "check_against_measurements": "This reaction counts as unchecked, as the check had too few cases like it. On 36 measured main-group bond enthalpies (nearly all to H, halogens or alkyls, and none of them to Ga or In), ωB97M-V is off by a mean of 10 kJ/mol (3.1%), and passes the marks that were set beforehand.", "check_of_the_search": "Of 139 random reactions that were searched again, with 2.5 times the effort and other random starts, 0 of 263 species and 2 of 32 saddles came out over 4 kJ/mol lower. The largest fall in a barrier was 41 kJ/mol (13%). The reaction enthalpies moved by a mean of 0.1 kJ/mol (0.04%). That leaves out 1 whose repeat hadn't ended.", "products_less_reactants": {"enthalpy_at_298_K_kJ_per_mol": {"ωB97M-V": 247.6, "PBE0-D3(BJ)": 225.4, "r²SCAN-D4": 200.3, "ωB97M(2)": 255.9, "CCSD(T)": 254.6}, "agreement": "The 5 values agree on its sign. They span 56 kJ/mol, or 22% of ωB97M-V's.", "its_parts_kJ_per_mol": {"ωB97M-V electronic energy": 261.1, "spin–orbit shift": -0.2, "PBE0-D3(BJ) zero-point energy": -15.0, "heating to 298 K": 1.7}, "PBE0-D3(BJ)_entropy_at_298_K_J_per_mol_K": 201, "ωB97M-V_Gibbs_energy_at_1_bar_kJ_per_mol": {"298 K": 188, "500 K": 146, "700 K": 104}, "D3(BJ)_dispersion's_part_of_PBE0's_value_kJ_per_mol": 17.6}, "the_broken_bond_in_PBE0-D3(BJ)": {"ligand": "NMe2", "distances_Å": {"Sn–N": 2.024}, "bond_order": 0.79, "relaxed_force_constant_N_per_m": 258, "ligand's_intrinsic_charge_e": -0.38, "ligand's_Bader_charge_e": -0.55, "electronic_energy_to_part_the_unrelaxed_fragments_kJ_per_mol": 259, "their_relaxation_afterwards_kJ_per_mol": {"the rest": -20, "the ligand": -2}}, "ceilings_on_the_rate": {"method": "A rough ceiling, as no path was searched: the equilibrium constant, times the rate at which the two products would rejoin if every collision of hard spheres 5 Å across did so, and at most kT/h. A barrier to rejoining, a change of spin or the need to line up makes the real rate lower, perhaps by powers of ten. It's the forward rate alone, in the high-pressure limit, so a small molecule at a reactor's pressure can be far slower, and a surface far faster. The rates aren't checked against measurements, and an error of 10 kJ/mol changes one 8-fold at 300 °C. The methods share their entropies, whose error can be tenfold too, and isn't in the spread.", "200 °C": {"log10_of_the_rate_per_s": {"ωB97M-V": -6.9, "PBE0-D3(BJ)": -4.4, "r²SCAN-D4": -1.7, "ωB97M(2)": -7.8, "CCSD(T)": -7.7}, "spread_across_methods_in_powers_of_ten": 6.1, "in_ωB97M-V": {"set_by": "the products' parting", "ΔH_kJ_per_mol": 246, "log10_of_the_prefactor_of_exp(−ΔH/RT)_per_s": 20.3}}, "300 °C": {"log10_of_the_rate_per_s": {"ωB97M-V": -2.1, "PBE0-D3(BJ)": -0.1, "r²SCAN-D4": 2.2, "ωB97M(2)": -2.9, "CCSD(T)": -2.8}, "spread_across_methods_in_powers_of_ten": 5.1, "in_ωB97M-V": {"set_by": "the products' parting", "ΔH_kJ_per_mol": 245, "log10_of_the_prefactor_of_exp(−ΔH/RT)_per_s": 20.2}}, "400 °C": {"log10_of_the_rate_per_s": {"ωB97M-V": 1.2, "PBE0-D3(BJ)": 3.0, "r²SCAN-D4": 4.9, "ωB97M(2)": 0.6, "CCSD(T)": 0.7}, "spread_across_methods_in_powers_of_ten": 4.3, "in_ωB97M-V": {"set_by": "the products' parting", "ΔH_kJ_per_mol": 244, "log10_of_the_prefactor_of_exp(−ΔH/RT)_per_s": 20.2}}}, "species": [{"species": "SnH(NMe2)3", "name": "tris(dimethylamido)hydridotin", "formula": "C6H19N3Sn", "spin": "singlet", "starts_relaxed": {"by the learned potential": 32, "by DFT, until clearly higher": 2}, "in_PBE0-D3(BJ)": {"bonds_to_the_centre": [{"ligand": "H", "count": 1, "distances_Å": {"Sn–H": 1.714}, "bond_order": 0.87, "relaxed_force_constant_N_per_m": 212, "ligand's_intrinsic_charge_e": -0.16}, {"ligand": "NMe2", "count": 2, "distances_Å": {"Sn–N": 2.024}, "bond_order": 0.79, "relaxed_force_constant_N_per_m": 258, "ligand's_intrinsic_charge_e": -0.38}, {"ligand": "NMe2", "count": 1, "distances_Å": {"Sn–N": 2.014}, "bond_order": 0.81, "relaxed_force_constant_N_per_m": 275, "ligand's_intrinsic_charge_e": -0.36}], "angles_degrees": {"H–Sn–N": [107, 121], "N–Sn–N": [101, 102, 119]}, "centre's_charge_e": {"intrinsic": 1.28, "Bader": 1.99}, "dipole_moment_D": 0.43, "highest_filled_level_eV": -5.73, "orbital_gap_eV": 5.46, "zero_point_energy_kJ_per_mol": 660.1, "entropy_at_298_K_J_per_mol_K": 525, "strongest_harmonic_infrared_bands_[cm⁻¹,km/mol]": [[991, 306], [1238, 202], [1908, 156], [2953, 637], [3005, 340]], "atoms_Å": "Sn 0.000 0.000 0.000; H -0.295 0.642 1.562; C 1.954 -2.039 -1.004; N 1.525 -1.320 0.169; C 1.686 -2.078 1.383; H 1.816 -1.429 -1.899; H 3.023 -2.285 -0.933; H 1.413 -2.988 -1.153; H 2.744 -2.323 1.545; H 1.132 -3.031 1.379; H 1.351 -1.502 2.249; C 2.010 1.629 -1.520; N 0.645 1.167 -1.510; C -0.268 2.086 -2.141; H 2.661 0.913 -1.015; H 2.369 1.737 -2.552; H 2.137 2.608 -1.030; H -1.290 1.705 -2.093; H -0.256 3.088 -1.683; H -0.010 2.214 -3.201; C -1.799 -1.288 -2.022; N -1.771 -0.657 -0.726; C -2.766 -1.179 0.174; H -1.032 -0.862 -2.672; H -1.639 -2.377 -1.977; H -2.771 -1.124 -2.507; H -2.669 -2.263 0.350; H -3.774 -1.008 -0.227; H -2.714 -0.679 1.144"}}, {"species": "SnH(NMe2)2", "name": "bis(dimethylamido)hydridotin", "formula": "C4H13N2Sn", "spin": "doublet", "⟨S²⟩_in_ωB97M-V": 0.761, "starts_relaxed": {"by the learned potential": 32, "by DFT, until clearly higher": 3}, "in_PBE0-D3(BJ)": {"bonds_to_the_centre": [{"ligand": "H", "count": 1, "distances_Å": {"Sn–H": 1.75}, "bond_order": 0.91, "relaxed_force_constant_N_per_m": 177, "ligand's_intrinsic_charge_e": -0.15}, {"ligand": "NMe2", "count": 1, "distances_Å": {"Sn–N": 2.053}, "bond_order": 0.88, "relaxed_force_constant_N_per_m": 218, "ligand's_intrinsic_charge_e": -0.31}, {"ligand": "NMe2", "count": 1, "distances_Å": {"Sn–N": 2.073}, "bond_order": 0.9, "relaxed_force_constant_N_per_m": 186, "ligand's_intrinsic_charge_e": -0.24}], "angles_degrees": {"H–Sn–N": [101, 103], "N–Sn–N": [102]}, "centre's_charge_e": {"intrinsic": 0.71, "Bader": 1.27}, "centre's_intrinsic_spin_population": 0.44, "dipole_moment_D": 0.87, "highest_filled_level_eV": -5.27, "orbital_gap_eV": 2.47, "zero_point_energy_kJ_per_mol": 442.3, "entropy_at_298_K_J_per_mol_K": 446, "strongest_harmonic_infrared_bands_[cm⁻¹,km/mol]": [[1230, 89], [1739, 274], [2960, 522], [2969, 103], [3017, 86]], "atoms_Å": "Sn 0.000 0.000 0.000; H -1.696 0.093 -0.423; C 2.317 -0.453 -1.918; N 0.907 -0.170 -1.833; C 0.177 -0.721 -2.947; H 2.538 -1.530 -1.978; H 2.851 -0.054 -1.053; H 2.747 0.012 -2.816; H 0.504 -0.251 -3.885; H 0.325 -1.806 -3.065; H -0.892 -0.532 -2.842; C 1.652 2.573 0.090; N 0.406 1.973 0.487; C -0.080 2.479 1.744; H 1.532 3.663 0.034; H 2.477 2.379 0.794; H 1.945 2.216 -0.898; H -1.032 2.011 2.007; H -0.252 3.561 1.667; H 0.618 2.320 2.579"}}, {"species": "NMe2", "name": "dimethylaminyl radical", "formula": "C2H6N", "smiles": "C[N]C", "spin": "doublet", "⟨S²⟩_in_ωB97M-V": 0.754}], "run_times": ["search over shapes, conformers and spins, with the learned potential OrbMol-v2, 3 runs (9 to 29 atoms): 11 to 254 s each on 4 vCPUs (AMD EPYC, Intel Xeon).", "PBE0-D3(BJ) relaxations and vibrations, in the DFT code (29 atoms): 169 s on 16 vCPUs (AMD EPYC).", "single points in four functionals, with PBE0's charges and bond orders, in the DFT code (29 atoms): 111 s on 16 vCPUs (AMD EPYC).", "PBE0-D3(BJ) relaxations and vibrations, in the DFT code (20 atoms): 266 s on 8 vCPUs (AMD EPYC).", "single points in four functionals, with PBE0's charges and bond orders, in the DFT code (20 atoms): 72 s on 8 vCPUs (AMD EPYC).", "PBE0-D3(BJ) relaxations and vibrations, in the DFT code (9 atoms): 16 s on 4 vCPUs (AMD EPYC).", "single points in four functionals, with PBE0's charges and bond orders, in the DFT code (9 atoms): 31 s on 4 vCPUs (AMD EPYC).", "PBE0 single points without and with spin–orbit coupling, in the DFT code, 2 runs (20 to 29 atoms): 19 to 57 s each on 8 vCPUs (AMD EPYC).", "CCSD(T) in a triple-zeta basis, and MP2 in a quadruple-zeta one, in the DFT code (29 atoms): 39 s on one H200.", "CCSD(T) in a triple-zeta basis, and MP2 in a quadruple-zeta one, in the DFT code, in which at least one calculation stopped for want of memory (20 atoms): 188 s on 16 vCPUs (AMD EPYC).", "CCSD(T) in a triple-zeta basis, and MP2 in a quadruple-zeta one, in the DFT code (20 atoms): 1,329 s on 32 vCPUs (AMD EPYC).", "PBE0 single points without and with spin–orbit coupling, in the DFT code (9 atoms): 23 s on 4 vCPUs (AMD EPYC).", "CCSD(T) in a triple-zeta basis, and MP2 in a quadruple-zeta one, in the DFT code (9 atoms): 28 s on 8 vCPUs (AMD EPYC).", "PBE0-D3(BJ) single points of the two unrelaxed fragments, in the DFT code (20 atoms): 6 s on 8 vCPUs (AMD EPYC)."]}